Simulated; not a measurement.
{"formula": "Bi2CoO6", "space_group": "P4_2/mnm", "property": "orbital make-up of the electronic states", "method": {"name": "r²SCAN+U (U = 2.3 eV on Co), with Löwdin's projections of the states", "program": "our DFT code", "known_error": "In our tests on eleven compounds of Cr to Ni, VASP's U, which acts on other orbitals than our DFT code's, gave the d states 1 to 9 points more of the valence edge, in one made the lowest empty state another band's, and moved the d states' centre up by up to 0.4 eV and the anion's p down by up to 0.6 in the five where those were compared, while another choice of orbitals often changes a share by 10 to 60% of itself."}, "notes": ["Our DFT code projects the states on free atoms' orbitals, made orthogonal by Löwdin's method, and our own script averages over energy, so counts and shares are approximate.", "A shell's centre is the mean energy of the middle 80% of its filled states, over all its element's atoms, and its marks are the means around their 10% and 90% points. Its count includes its share of the bonds, so a formally empty shell has one too.", "What a shell has below the lowest energy that is counted, as in the 2s bands of N, O and F, is left out, so its count can be short.", "Energies are from the Fermi level, and states are counted down to −12 eV, or −17 for Bi 6s. A shell may have gaps between its marks, so its centre is a mean and needn't be a level. Weight in a distant band can pull a mark far out, and the centre too.", "The U lowers the filled states of the shell that it acts on and raises the empty ones, so these figures depend on its size.", "Densities of states are of both spins, and are converged to about 5%, except beside narrow peaks and in dips. Those at the Fermi level are averaged over about 0.1 eV, so beside a steep edge they take in its tail.", "The rest of the states lies in shells that aren't named, such as most elements' outer s, or in no orbital, as between the atoms. Most metals' empty p shells aren't projected on, so their neighbours' counts and shares take in part of that weight.", "These states are calculated without spin–orbit coupling, which would split Bi 6p.", "The remaining notes are on the crystal's structure and ground state.", "r²SCAN+U can choose the wrong magnetic order, or give one to a crystal that really has none."], "caution": "The crystal's structure or ground state is in some doubt; see the notes after the results.", "structure": {"cell": {"a": 4.829, "c": 9.834}, "sites": [["Bi", "4e", 0, 0, 0.3333], ["Co", "2a", 0, 0, 0], ["O", "4f", 0.3002, 0.3002, 0], ["O", "8j", 0.3093, 0.3093, 0.3358]], "relaxed_in": "r²SCAN+U (U = 2.3 eV on Co)", "starting_structure": "a calculated one from the Alexandria database"}, "values": {"filled_shells": {"Bi 6s": {"electrons_per_atom": 1.0, "centre_eV": -9.5, "lower_mark_eV": -10.6, "upper_mark_eV": -6.2}, "Bi 6p": {"electrons_per_atom": 1.1, "centre_eV": -4.68, "lower_mark_eV": -6.1, "upper_mark_eV": -2.5}, "Co 3d": {"electrons_per_atom": 7.1, "centre_eV": -2.56, "lower_mark_eV": -5.2, "upper_mark_eV": -0.3}, "O 2p": {"electrons_per_atom": 5.0, "centre_eV": -2.9, "lower_mark_eV": -6.1, "upper_mark_eV": -1.1}}, "states_at_the_fermi_level_per_eV_per_atom": null, "mean_states_per_eV_per_atom_in_ranges_from_the_fermi_level": {"−1.5 to 0 eV": 0.7, "−0.3 to 0 eV": null, "0 to 0.3 eV": 0.03, "0 to 1.5 eV": 0.059}, "shares_at_the_fermi_level_percent": {"Co 3d": 61, "O 2p": 35, "Bi 6s": 2, "Bi 6p": 1, "the rest": 2}, "states_at_the_fermi_level_per_eV_per_atom_of_its_element": null}, "ground_state": {"method": "r²SCAN+U", "program": "our DFT code", "energy_above_hull_meV_per_atom": 44, "magnetic_order": "antiferromagnetic"}, "notes_on_the_results": {"notes": ["No value is given for the states at the Fermi level, since the states vary too steeply with energy there for an average to describe them.", "No value is given for the mean density of states from −0.3 to 0 eV, since the k-mesh may be too coarse for it.", "Within 1.5 eV of the Fermi level the density of states, per eV and atom and averaged over about 0.1 eV, is highest (1.49) at −1.35 eV. It stays above half of that from −2.98 to −1.12 eV, which reaches beyond those 1.5 eV. Within 1.5 eV of the Fermi level it is lowest (0.023) at +0.20 eV.", "The remaining notes are on the crystal's structure and ground state.", "The electrons with a U may settle in several states, and this is the lowest that a search found in this cell.", "The crystal comes out as a metal with its U, which suits insulators: a U favours moments, and an order of charges or orbitals that would open a gap can be missed."]}, "run_times": {"this_property": ["Our DFT code, r²SCAN+U single point with density of states (36 atoms, 128 k-points, 686-point k-mesh for the density of states, spin-polarised): 4.4 min on 16 vCPUs (AMD EPYC)."]}}